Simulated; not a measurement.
{"formula": "K3(B12H12)I", "space_group": "R-3m", "property": "large polarons", "method": {"name": "r²SCAN, by Fröhlich's model and Feynman's solution of it, from the band masses, the Born charges and the vibrations at Γ", "program": "dft", "known_error": "In our tests on six simple semiconductors and halides, the electrons' coupling lay within 20% of the value that follows from measurements in five (listed by Devreese, arXiv:cond-mat/0004497) and was half of it in CuCl (whose measured phonon we took from memory), and holes, edges of d or f bands and compounds of Pb, Bi or Po weren't tested."}, "notes": ["Spin–orbit coupling is left out. Where an edge is made of the levels of I, other than s levels, it can change that carrier's mass severalfold, and the other values change with the mass.", "Masses are in electron masses, at the polar phonons' energy from each band edge, and α is the Fröhlich coupling. The model leaves out short-range forces, which can trap a carrier whatever its α.", "Here k is in the reciprocal vectors of the cell that is given.", "The remaining notes are on the crystal's structure and ground state.", "The gap in r²SCAN is typically 20 to 30% too narrow, by our tests.", "With spin–orbit coupling a gap in r²SCAN is usually too narrow, so it needn't be nearer the real one than the gap without."], "caution": "Some of these results are doubtful; see the notes after them.", "values": {"electron_frohlich_coupling": null, "electron_polaron_binding_meV": null, "electron_polaron_mass_m_e": null, "hole_frohlich_coupling": null, "hole_polaron_binding_meV": null, "hole_polaron_mass_m_e": null, "mean_longitudinal_polar_phonon_meV": null}, "structure": {"cell": {"a": 10.193, "c": 11.193}, "sites": [["K", "9d", 0.5, 0, 0.5], ["B", "18h", 0.0579, 0.9421, 0.3801], ["B", "18h", 0.0939, 0.9061, 0.5285], ["H", "18h", 0.0989, 0.9011, 0.2951], ["H", "18h", 0.1605, 0.8395, 0.55], ["I", "3a", 0, 0, 0]], "relaxed_in": "r²SCAN", "starting_structure": "a measured one from the Crystallography Open Database"}, "ground_state": {"method": "r²SCAN", "program": "dft", "energy_above_hull_meV_per_atom": 6, "magnetic_order": "none"}, "notes_on_the_results": {"notes": ["A vibration at Γ is too near zero to tell whether the crystal would distort. It lies at 42i cm⁻¹, and its kinetic energy is 80% B and 20% H.", "ε∞ is 2.92. What follows is for the undistorted crystal, and leaves out any vibration that stays imaginary with the long wave's own field. By the others, 1/ε∞ − 1/ε₀, as a mean over directions, is 0.235. The longitudinal polar modes that screen most lie between 12 and 17 meV. Of all this, only ε∞ counts as a value.", "Electrons, at Γ: the conductivity mass is 0.43, and α uses ⟨√m⟩² = 0.43. Summed over the polar modes, α is 4.82, and with a mean phonon of 15 meV the length √(ħ/2mω) is 24.4 Å. The polaron is bound by 77.1 meV, and its mass is 1.5. None of these numbers for the electrons counts as a value, since the crystal may distort.", "Holes, at the zone-boundary point k = (0.5, 0, 0.5): the conductivity mass is 1.5, and α uses ⟨√m⟩² = 1.7. Summed over the polar modes, α is 9.43, and with a mean phonon of 15 meV the length √(ħ/2mω) is 12.4 Å. The polaron is bound by 184 meV, and its mass is 370. With the band's anisotropy, the coupling is taken to add to the polaron's mass as α = 11.66 would in a round band. By direction and band, the masses run from about 0.65 to 4.2 or more, so one mass stands for them only roughly. The polaron's binding and mass are unsure, since so strongly coupled a carrier may well trap itself and hop, which a large polaron's model doesn't describe. None of these numbers for the holes counts as a value, since the crystal may distort, and since in r²SCAN another valley at a point near k = (0.25, 0.25, 0), or a flat stretch of the band, lies within 0.05 eV of their edge, and the model leaves that out."]}, "run_times": {"this_property": ["r²SCAN DFPT Γ-point phonons, permittivity and Born charges with their ground state (28 atoms, 32 k-points, further k-points of its own for the field's response): 50 s on 16 vCPUs (AMD EPYC).", "r²SCAN single point with band energies, 2 runs (28 atoms, 32 k-points): 7 s (bands at 56 k-points) and 11 s (bands at 98 k-points) on 16 vCPUs (AMD EPYC).", "r²SCAN single point with band energies, 2 runs (28 atoms, 32 k-points): 8 s (bands at 8 k-points) and 10 s (bands at 15 k-points) on 4 vCPUs (AMD EPYC).", "Together these used 19 vCPU-minutes."]}}